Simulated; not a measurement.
{"material": "amorphous SiO₂/largely crystalline HfO₂ with an oxide layer of 75% Ti and 25% Mo", "family": "dipole layers between amorphous silica and largely crystalline hafnia", "design": {"dopant": "Ti", "codopant": "Mo", "share": 25}, "added_cations_1e14_per_cm2": {"Mo": 1.81, "Ti": 5.44}, "method": "Learned potentials made this structure. NEP89 quenched the two films, and PET-MAD relaxed them, and then, with every mass set to 25 u, melted the middle of the stack at 5000 K, held it at 3200 K for 4.5 ps, cooled it to 1400 K in 9 ps and then to 100 K, and relaxed it. r²SCAN at 500 eV (PAW, Γ point, dipole correction) then relaxed it for up to 12 steps, towards 0.12 eV/Å. Atoms tagged 0 stayed where the potentials put them, and those tagged 2 moved as one body. The undoped stacks' and crystalline oxides' values were calculated beforehand in the DFT code, with the same PAW files. A threshold shift is the vacuum step of a blank, which is the same stack with a layer of HfO₂, less this stack's.", "check_against_measurements": "This method missed its check: for six elements, differences between mean shifts were 0.32 V off, where 0.25 was allowed and predicting no change gives 0.44. That supports a large change's direction, and not its size. The other quantities are unchecked. No measured shift was compared for Mo. Measured with Ti alone, in other stacks: about +0.25 V for 1 nm of its oxide (Maeng et al., Applied Physics Letters 96, 082905, 2010).", "limits": "There is no silicon channel, gate metal or fixed charge, and the layer was put at the interface by hand. The potentials have no explicit long-range electrostatics. PET-MAD's energies favour large dipoles more than r²SCAN's do, so it probably exaggerates differences between layers. The slab's free faces can set its gap. The melt's height is fixed by an assumed volume for each oxide, which the added thickness mostly repeats.", "note": "This is one small glass. Its step scatters from glass to glass by 0.6 to 1.2 V, depending on the layer, so only the mean of many is a prediction. A state's shares are as the DFT code divides it among the atoms, and another division would give other shares.", "zero_of_the_shifts": "The blank only adds HfO₂ to HfO₂, which should shift nothing, yet its vacuum step lies 0.26 ± 0.05 V from that of the stack with no layer, for an unknown cause. So the zero of these shifts is unsure by about that much, and those from the blank were mostly more negative than the measured ones. This layer's mean shift is negative from the blank and positive from the stack with no layer, so the calculation doesn't show which way it moves a threshold.", "threshold_shift_of_all_cells_V": {"mean": -0.128, "standard_error": 0.061, "cells": 125, "mean_from_the_stack_with_no_layer": 0.131}, "r2SCAN": {"vacuum_step_hafnia_less_silica_eV": -2.084, "slab_gap_eV": 0.771, "highest_filled_state_shares": {"Si": 0.07, "O": 0.93, "Hf": 0.0, "Ti": 0.0, "Mo": 0.0}, "lowest_empty_state_shares": {"Si": 0.0, "O": 0.38, "Hf": 0.03, "Ti": 0.04, "Mo": 0.55}, "threshold_shift_V": 0.712, "largest_force_left_eV_per_angstrom": 0.087, "dopants": {"Mo": {"effective_coordination_number": 4.33, "oxygen_bond_angstrom": 1.818, "share_of_its_oxygens_on_Si": 0.11, "share_of_its_oxygens_on_Hf": 0.56}, "Ti": {"effective_coordination_number": 4.12, "oxygen_bond_angstrom": 1.836, "share_of_its_oxygens_on_Si": 0.57, "share_of_its_oxygens_on_Hf": 0.24}}, "Si_O_Si_bridges": 41, "oxygens_on_one_Si": 14, "O_O_bonds": 0}, "structure_from_the_learned_potentials": {"cell_angstrom": [10.5, 10.5, 29.0], "elements": "Si Si Si O Si O Si O O O O Si Si Si Si O O Si O Si Si O O Si O Si O O Si O O Si O Si O Si Si O Si Si Si O O O O O O O O Si O O O O Si O O O O O O O O O O O O O O O O O O Hf Hf O O O O O O O O O Hf O O O O O O O O Hf O O O Hf O Hf O O Hf O Hf Hf Hf O O O Hf O O Hf Hf O O Hf O O Hf Hf O O O Hf Hf O O Hf Hf O Hf O O O O Hf Hf O O Hf O O O O O Ti O O O Mo O O O Ti O Ti Ti O O O Ti O O Ti O O O Mo", "tags": "10111100011101110101110110100110100001000111000001010100100100000101011121111211211122212221211122121122112222222211222211212111121121211212122111111111111111111111111111", "positions_angstrom": [[2.672, 6.588, 11.214], [4.583, 10.281, 6.009], [5.524, 7.254, 11.039], [9.141, 7.012, 13.227], [5.928, 9.946, 11.762], [8.54, 3.906, 9.903], [7.96, 3.932, 8.395], [3.571, 0.845, 5.251], [2.392, 4.998, 7.513], [2.894, 0.502, 12.58], [5.906, 6.752, 9.572], [8.294, 6.425, 11.912], [2.43, 1.911, 5.768], [2.114, 3.338, 16.144], [3.938, 4.39, 11.991], [3.647, 2.734, 11.565], [4.439, 0.126, 7.612], [2.719, 1.42, 11.25], [9.932, 1.533, 7.267], [8.305, 3.49, 11.444], [8.974, 10.103, 10.723], [4.27, 6.581, 11.818], [4.771, 2.489, 8.79], [0.018, 1.518, 12.258], [5.253, 4.34, 11.032], [3.667, 1.329, 8.414], [3.094, 6.455, 9.615], [2.744, 3.464, 5.34], [8.448, 7.494, 6.566], [5.667, 9.633, 13.356], [8.7, 0.38, 15.008], [3.612, 7.319, 6.296], [2.466, 5.0, 11.705], [7.721, 10.218, 5.827], [0.664, 5.128, 5.647], [2.115, 6.365, 8.344], [6.062, 6.389, 8.034], [6.097, 2.132, 16.375], [2.249, 4.91, 5.888], [8.604, 1.15, 8.121], [9.87, 1.815, 5.664], [1.188, 1.924, 11.255], [9.829, 8.928, 10.039], [8.956, 6.629, 10.453], [9.361, 3.34, 5.326], [0.924, 1.578, 5.199], [7.606, 2.42, 7.936], [9.434, 7.773, 7.844], [8.337, 8.736, 5.525], [9.879, 7.452, 9.375], [4.711, 6.505, 7.174], [3.092, 9.782, 15.039], [7.852, 10.403, 7.44], [7.508, 9.81, 11.322], [9.651, 4.77, 6.07], [9.295, 4.494, 7.642], [0.666, 6.528, 9.072], [6.132, 10.405, 5.482], [3.072, 6.178, 5.24], [8.127, 4.862, 12.262], [4.128, 8.732, 5.71], [7.008, 7.414, 7.26], [8.808, 6.131, 5.735], [6.715, 4.896, 8.024], [2.352, 7.602, 7.306], [7.22, 5.187, 20.024], [8.712, 0.802, 5.084], [1.675, 7.673, 11.674], [2.51, 1.845, 7.395], [8.911, 0.838, 9.659], [6.826, 7.082, 11.996], [2.969, 0.813, 9.786], [8.656, 1.731, 23.843], [3.117, 6.965, 19.748], [8.319, 10.446, 19.842], [2.855, 2.154, 15.298], [4.53, 1.69, 20.219], [8.626, 3.482, 21.888], [7.08, 2.479, 11.366], [8.25, 8.334, 15.772], [0.971, 8.717, 23.916], [4.5, 8.688, 20.135], [4.477, 5.25, 20.217], [9.7, 7.077, 18.375], [4.78, 5.219, 22.372], [8.659, 8.724, 23.852], [8.623, 10.471, 21.896], [7.608, 5.633, 15.208], [5.9, 3.473, 22.076], [3.41, 1.724, 23.854], [8.629, 6.982, 21.887], [4.696, 3.457, 18.396], [0.656, 6.976, 22.087], [3.202, 3.418, 19.77], [10.11, 1.36, 16.683], [9.766, 5.298, 20.187], [3.412, 8.715, 23.843], [7.37, 6.973, 23.469], [9.752, 10.42, 18.467], [10.036, 5.228, 22.374], [2.001, 1.787, 20.04], [1.711, 7.059, 18.197], [7.364, 3.477, 23.469], [3.377, 6.953, 21.894], [8.292, 7.018, 19.8], [3.204, 10.458, 19.784], [10.036, 8.722, 22.385], [3.37, 10.476, 21.898], [3.371, 3.464, 21.889], [3.41, 5.21, 23.849], [10.036, 1.725, 22.381], [0.969, 1.726, 23.911], [0.966, 5.225, 23.906], [7.367, 10.475, 23.477], [0.605, 8.73, 18.647], [5.524, 8.862, 16.3], [0.648, 3.475, 22.09], [2.121, 10.471, 23.486], [6.22, 8.72, 23.9], [0.649, 10.472, 22.103], [8.493, 3.544, 19.732], [5.761, 5.311, 18.536], [6.215, 5.224, 23.898], [0.575, 1.343, 13.821], [8.656, 5.232, 23.839], [0.402, 5.447, 18.429], [5.714, 1.709, 18.311], [4.472, 6.941, 18.242], [7.288, 1.743, 19.571], [2.119, 6.967, 23.479], [5.736, 8.616, 18.303], [2.009, 8.71, 20.112], [4.779, 1.724, 22.378], [7.368, 3.885, 17.902], [6.217, 1.73, 23.902], [9.74, 1.743, 20.243], [9.738, 8.734, 20.281], [4.788, 8.719, 22.376], [0.55, 1.658, 18.608], [5.895, 10.474, 22.092], [7.16, 8.81, 19.901], [2.12, 3.471, 23.477], [5.902, 6.969, 22.078], [1.963, 5.072, 19.689], [0.605, 3.48, 15.549], [4.69, 0.0, 18.31], [2.764, 4.808, 16.001], [4.227, 5.394, 15.082], [9.861, 0.105, 11.969], [7.457, 10.192, 17.694], [10.03, 3.55, 18.386], [8.989, 10.063, 16.519], [2.03, 2.988, 17.748], [8.347, 3.157, 15.077], [1.769, 10.46, 18.302], [5.422, 2.539, 10.568], [9.486, 2.745, 12.306], [6.942, 3.674, 16.14], [9.849, 2.242, 15.114], [10.186, 6.131, 15.966], [6.982, 6.953, 18.2], [4.238, 7.109, 14.644], [2.398, 0.701, 14.285], [5.272, 0.814, 11.228], [4.336, 4.394, 13.582], [4.712, 8.87, 14.76], [5.521, 4.958, 16.332], [0.013, 9.15, 16.519], [5.158, 8.812, 10.909], [8.866, 6.785, 15.06]]}, "structure_after_r2SCAN": {"cell_angstrom": [10.5, 10.5, 29.0], "elements": "Si Si Si O Si O Si O O O O Si Si Si Si O O Si O Si Si O O Si O Si O O Si O O Si O Si O Si Si O Si Si Si O O O O O O O O Si O O O O Si O O O O O O O O O O O O O O O O O O Hf Hf O O O O O O O O O Hf O O O O O O O O Hf O O O Hf O Hf O O Hf O Hf Hf Hf O O O Hf O O Hf Hf O O Hf O O Hf Hf O O O Hf Hf O O Hf Hf O Hf O O O O Hf Hf O O Hf O O O O O Ti O O O Mo O O O Ti O Ti Ti O O O Ti O O Ti O O O Mo", "tags": "10111100011101110101110110100110100001000111000001010100100100000101011121111211211122212221211122121122112222222211222211212111121121211212122111111111111111111111111111", "positions_angstrom": [[2.599, 6.55, 11.186], [4.583, 10.281, 6.009], [5.514, 7.214, 11.042], [9.148, 7.179, 13.129], [5.963, 9.971, 11.662], [8.495, 3.867, 9.927], [7.96, 3.932, 8.395], [3.571, 0.845, 5.251], [2.392, 4.998, 7.513], [2.92, 0.63, 12.591], [5.908, 6.802, 9.559], [8.309, 6.465, 11.879], [2.43, 1.911, 5.768], [1.842, 3.804, 15.766], [4.032, 4.521, 11.89], [3.748, 2.783, 11.525], [4.439, 0.126, 7.612], [2.744, 1.516, 11.239], [9.932, 1.533, 7.267], [8.29, 3.51, 11.49], [8.999, 10.083, 10.678], [4.255, 6.452, 11.756], [4.771, 2.489, 8.79], [0.045, 1.502, 12.245], [5.331, 4.383, 10.918], [3.667, 1.329, 8.414], [3.088, 6.49, 9.607], [2.744, 3.464, 5.34], [8.448, 7.494, 6.566], [5.739, 9.921, 13.276], [8.488, 0.799, 14.643], [3.612, 7.319, 6.296], [2.473, 4.943, 11.628], [7.721, 10.218, 5.827], [0.664, 5.128, 5.647], [2.115, 6.365, 8.344], [6.062, 6.389, 8.034], [5.773, 2.584, 16.082], [2.249, 4.91, 5.888], [8.604, 1.15, 8.121], [9.87, 1.815, 5.664], [1.194, 1.999, 11.255], [9.902, 8.941, 10.01], [8.917, 6.667, 10.404], [9.361, 3.34, 5.326], [0.924, 1.578, 5.199], [7.606, 2.42, 7.936], [9.434, 7.773, 7.844], [8.337, 8.736, 5.525], [9.899, 7.459, 9.358], [4.711, 6.505, 7.174], [3.068, 10.134, 15.102], [7.852, 10.403, 7.44], [7.526, 9.708, 11.213], [9.651, 4.77, 6.07], [9.295, 4.494, 7.642], [0.661, 6.502, 9.067], [6.132, 10.405, 5.482], [3.072, 6.178, 5.24], [8.271, 4.908, 12.28], [4.128, 8.732, 5.71], [7.008, 7.414, 7.26], [8.808, 6.131, 5.735], [6.715, 4.896, 8.024], [2.352, 7.602, 7.306], [6.941, 5.684, 19.725], [8.712, 0.802, 5.084], [1.627, 7.601, 11.722], [2.51, 1.845, 7.395], [8.911, 0.851, 9.661], [6.799, 7.009, 12.007], [2.949, 0.848, 9.792], [8.361, 2.279, 23.541], [2.841, 7.496, 19.45], [8.084, 10.964, 19.531], [2.707, 2.563, 15.156], [4.247, 2.24, 19.92], [8.33, 4.03, 21.587], [7.057, 2.522, 11.542], [8.222, 8.72, 15.5], [0.676, 9.265, 23.615], [4.232, 9.227, 19.859], [4.2, 5.784, 19.928], [9.44, 7.642, 18.093], [4.485, 5.767, 22.071], [8.364, 9.271, 23.551], [8.328, 11.018, 21.595], [7.503, 6.072, 15.143], [5.605, 4.02, 21.775], [3.115, 2.272, 23.553], [8.333, 7.529, 21.586], [4.351, 3.995, 18.088], [0.36, 7.523, 21.786], [2.891, 3.98, 19.48], [9.785, 1.885, 16.355], [9.478, 5.835, 19.879], [3.116, 9.262, 23.541], [7.074, 7.52, 23.168], [9.549, 10.967, 18.18], [9.741, 5.775, 22.072], [1.717, 2.347, 19.71], [1.456, 7.601, 17.911], [7.069, 4.025, 23.167], [3.081, 7.501, 21.593], [8.037, 7.527, 19.506], [2.953, 11.005, 19.466], [9.741, 9.27, 22.084], [3.075, 11.024, 21.596], [3.076, 4.011, 21.588], [3.114, 5.758, 23.547], [9.741, 2.273, 22.08], [0.674, 2.273, 23.61], [0.671, 5.773, 23.605], [7.072, 11.022, 23.175], [0.366, 9.276, 18.354], [5.476, 9.189, 16.066], [0.353, 4.023, 21.789], [1.825, 11.018, 23.185], [5.925, 9.268, 23.599], [0.354, 11.02, 21.801], [8.214, 4.059, 19.43], [5.488, 5.824, 18.244], [5.92, 5.771, 23.597], [0.544, 1.381, 13.806], [8.361, 5.779, 23.538], [0.127, 5.989, 18.077], [5.43, 2.291, 18.051], [4.21, 7.467, 17.967], [7.013, 2.22, 19.293], [1.824, 7.514, 23.178], [5.494, 9.12, 18.058], [1.758, 9.268, 19.814], [4.484, 2.272, 22.077], [7.005, 4.264, 17.647], [5.922, 2.278, 23.6], [9.472, 2.289, 19.937], [9.477, 9.283, 19.989], [4.492, 9.266, 22.075], [0.272, 2.217, 18.276], [5.6, 11.022, 21.791], [6.908, 9.342, 19.611], [1.825, 4.019, 23.176], [5.606, 7.517, 21.776], [1.688, 5.617, 19.378], [0.39, 3.828, 15.023], [4.489, 0.523, 18.023], [2.503, 5.263, 15.566], [4.052, 5.775, 14.771], [9.858, 0.113, 11.933], [7.318, 10.652, 17.348], [9.71, 4.093, 18.068], [8.829, 10.602, 16.212], [1.653, 3.602, 17.387], [8.064, 3.566, 14.806], [1.542, 11.025, 17.986], [5.472, 2.562, 10.519], [9.475, 2.732, 12.396], [6.65, 4.091, 15.843], [9.564, 2.648, 14.671], [10.115, 6.431, 15.937], [6.723, 7.445, 17.942], [4.115, 7.492, 14.313], [2.367, 0.999, 14.275], [5.348, 0.78, 10.973], [4.427, 4.536, 13.495], [4.622, 9.216, 14.568], [5.282, 5.448, 16.089], [-0.127, 9.704, 16.252], [5.096, 8.758, 11.031], [8.823, 7.137, 14.956]]}, "run_times": ["melt and quench of 2 cells with the learned potential PET-MAD, 64 runs (170 atoms): 2,052 to 5,872 s each on 4 vCPUs (AMD EPYC, Intel Xeon).", "r²SCAN relaxation, 127 runs (170 atoms): 117 to 719 s each on 16 vCPUs (AMD EPYC, Intel Xeon).", "HSE06 single point, 4 runs (170 atoms): 478 to 1,026 s each on 16 vCPUs (AMD EPYC, Intel Xeon)."]}